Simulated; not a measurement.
{"formula": "Bi2FeO6", "space_group": "P4_2/mnm", "property": "surface energy and work function", "of": {"face": "(1 0 1)", "terminations": ["FeO, with O at 0.24 Å beneath it as cut", "O, with BiO at 0.20 Å and BiO at 1.65 Å beneath it as cut"]}, "method": {"name": "r²SCAN on a slab", "program": "dft", "known_error": "In our r²SCAN tests on four faces of Fe and Ni, work functions were 0.25 to 1.0 eV too low, and Fe's mean surface energy matched measurement; other magnets' are untested."}, "notes": ["The slab was started in the crystal's magnetic order, and no other was tried at the face.", "The surface stress is rough: in our test on one face of a metal, it went from 0.8 to 1.9 N/m with the mesh and the thickness.", "The moments are sizes, for each element's outermost atoms, however deep those lie. Each is within a sphere whose radius is about 0.4 of its atom's shortest bond, so a change in that bond at the face changes the value by that alone.", "The cut breaks 7.5 Bi–O (2.20 to 2.21 Å) and 7.5 Fe–O (1.96 to 1.97 Å) bonds per nm², for the two new faces together.", "The slab's two sides differ, so its energy and stress are their means, and any pair of numbers is in the order of the terminations.", "The slab's atoms weren't shaken in DFT, so any distortion that orders the orbitals at the face may have been missed. In our tests with a U on six faces whose ions have a choice of orbitals, shaking lowered two surface energies, by 12 and 23%.", "The slab is bare and stoichiometric. A learned potential (PET-OMat) chose its cut and starting positions, from which r²SCAN relaxed it, with its middle held. A reconstruction may have been missed, and no other thickness was tried.", "The values leave out spin–orbit coupling.", "The remaining notes are on the crystal's structure and ground state.", "Without a U, r²SCAN can turn an insulating oxide or halide with moments into a metal.", "r²SCAN can give a metal moments that are too large, or that the real one lacks, and can choose the wrong order."], "caution": "Some of these results are doubtful; see the notes after them.", "values": {"mean_surface_energy_J_per_m2": 0.69, "work_function_eV": [6.63, 5.66], "mean_tensile_surface_stress_averaged_over_directions_N_per_m": -0.1, "outer_atoms_move_out_from_slab_middle_A": [{"O": 0.24, "Fe": -0.4}, {"O": -0.26}], "moment_within_spheres_of_topmost_atoms_μB": [{"Fe": 2.51}, {"Fe": 3.83}], "their_moment_within_spheres_in_the_crystal_μB": [{"Fe": 3.72}, {"Fe": 3.72}]}, "structure": {"cell": {"a": 4.873, "c": 9.885}, "sites": [["Bi", "4e", 0, 0, 0.3337], ["Fe", "2a", 0, 0, 0], ["O", "4f", 0.2933, 0.2933, 0], ["O", "8j", 0.3126, 0.3126, 0.3429]], "relaxed_in": "r²SCAN", "starting_structure": "a guess, made by putting other elements into another crystal's structure, and relaxing or resizing it with learned potentials", "slab": {"atoms": 72, "thickness_A": 17.5, "surface_cell": {"a": 4.88, "b": 11.01, "gamma": 90.0}}}, "ground_state": {"method": "r²SCAN", "program": "dft", "energy_above_hull_meV_per_atom": 78, "magnetic_order": "antiferromagnetic"}, "notes_on_the_results": {"notes": ["In r²SCAN+U (U = 2.5 eV on Fe) the crystal is a metal. Here it's relaxed and cut without the U, which our slabs keep only for closed shells, or for magnets with a clear gap. The slab's d or f electrons may still have settled in other orbitals than the crystal's, which isn't checked directly.", "Another cut of this face gives 0.72 J/m², as the mean of its two sides.", "The remaining notes are on the crystal's structure and ground state.", "In its magnetic order, a distortion shifts atoms by up to 0.06 Å, which is averaged out in the structure that is given."]}, "run_times": {"this_property": ["The learned potential PET-OMat, first guess at the structure, which DFT may not use (72 atoms): 15 s on 4 vCPUs (AMD EPYC).", "The learned potential PET-OMat, screening and relaxations of candidate slabs, 4 runs: from 14 s (at most 96 atoms) to 2.6 min (at most 153 atoms, 1 face) on 16 vCPUs, summing to 6.7 min.", "r²SCAN relaxation in a fixed cell, 4 runs (spin-polarised, cell with vacuum): from 6.1 min (72 atoms, 32 k-points, 9 steps) to 30 min (144 atoms, 16 k-points, 23 steps) on 16 vCPUs (AMD EPYC), summing to 50 min.", "r²SCAN relaxation in a fixed cell (144 atoms, 16 k-points, spin-polarised, cell with vacuum, 17 steps): 28 min on 32 vCPUs (AMD EPYC).", "r²SCAN single point, 7 runs (spin-polarised): from 3.8 min (72 atoms, 60 k-points, cell with vacuum) to 12 min (144 atoms, 36 k-points, cell with vacuum) on 16 vCPUs, summing to 44 min.", "r²SCAN single point (144 atoms, 36 k-points, spin-polarised, cell with vacuum): 8.4 min on 32 vCPUs (AMD EPYC).", "r²SCAN single point with band energies (72 atoms, 48 k-points, bands at 18 k-points, spin-polarised, cell with vacuum): 7.2 min on 16 vCPUs (AMD EPYC).", "Together these used 48 vCPU-hours.", "These runs were for 5 cuts of its faces together."]}}